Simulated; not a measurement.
{"formula": "BaCO3", "space_group": "Pnma", "property": "barrier to an ion's migration", "of": {"ion": "Ba", "charge": 2, "mechanism": "interstitial", "path": "the easiest"}, "method": {"name": "r²SCAN in a supercell, on paths from nudged elastic bands in the learned potential PET-MAD", "program": "The DFT code, with UPET 0.3.1 and ASE 3.30 for the paths", "known_error": "For insulators' own interstitials we have compared only four barriers with measurements, and plain r²SCAN was 0.2 to 0.4 eV too low for F in three fluorites, and 0.06 for Ag in AgBr."}, "notes": ["The barrier is the least energy, above the lowest form of one isolated interstitial, at which the hops that were found join into an endless path. The energy to make the interstitial, its binding to other defects, and zero-point motion are left out.", "The supercell has 80 atoms and repeats every 11.0 Å, with the crystal's lattice held. The interstitial is made by adding Ba²⁺, against a uniform background charge, so no polaron goes with it.", "The potential's own figures and the hops' lengths come from structures that the learned potential PET-MAD relaxed and DFT didn't. The potential was trained on r²SCAN, and has no notion of charge.", "The search follows a limited number of forms and hops, and can miss a lower path.", "Fixed settings of the search for hops, unless a run says otherwise: BFGS relaxes the defect's forms to 0.015 eV/Å or for 150 steps, whichever comes first. Each hop is first relaxed halfway along, in up to 5 of the roomiest ways past the atoms in between. Only hops that may bear on a barrier, and a few more, get a band, by one of those ways. Another way gets one only if its middle lies below that band's top, so a lower way can be missed. A band starts with 5 to 9 images between its ends, and has springs of 1 eV/Å² and the improved tangent. FIRE moves it to 0.3 eV/Å or for 25 steps, and then, with its top image climbing and looser limits for the others, to 0.04 eV/Å or for 80 steps. A band that passes a resting place is split there. A top image that hasn't settled is then moved on its own, by BFGS. A hop is given up if its ends relax to other places, if over 0.12 eV/Å is left on its top image, or if an atom jumps over 2.2 Å between images. In a larger cell BFGS relaxes each form and saddle to 0.01 eV/Å or for 110 steps, with a saddle kept from moving along its unstable mode, or along its band if none is found. It counts as lost there if its fastest atom's distance to one of its 4 nearest neighbours changes by over 0.3 Å. Any band still running 120 minutes into the search is stopped, and so is any relaxation at 180 minutes.", "Fixed settings of the denser bands in PET-MAD: up to 12 hops that still have no saddle, and may decide the easiest path or the barrier that was asked for, get such bands from two starts, and keep the lower. Those have 7 to 35 images between their ends, whatever number the run has set, and springs of 5 eV/Å². FIRE moves them whole for up to 250 steps, and only then do their top images climb, by BFGS. They are given up 220 minutes into the search, and in this potential the search's other two limits on time are 180 minutes longer than usual.", "Fixed settings of DFT's correction of a hop: it takes up to 10 quasi-Newton steps, which start from the potential's force constants and move no atom over 0.2 Å. They end once the next is predicted to change the energy by under 0.02 eV, or 0.06 after the last that is allowed, and that change is added. A saddle whose first forces reach 0.15 eV/Å (rms) is also tested by a step off it, if any step is left.", "The remaining notes are on the crystal's structure and ground state.", "The gap in r²SCAN is typically 20 to 30% too narrow, by our tests."], "caution": "Some of these results are doubtful; see the notes after them.", "values": {"barrier_eV": 0.51, "path_crosses_the_crystal": "along b", "hops_calculated_in_DFT": [{"between": "two like interstitial sites", "atoms_move_by_Å": [3.31, 3.3], "saddle_above_the_lowest_form_eV": 0.51}, {"between": "two like interstitial sites", "atoms_move_by_Å": [3.3, 2.72], "saddle_above_the_lowest_form_eV": 0.52}, {"between": "two like interstitial sites", "length_Å": 5.37, "direction": "along ⟨122⟩", "saddle_above_the_lowest_form_eV": 0.52}, {"between": "two like interstitial sites", "atoms_move_by_Å": [3.84, 2.59], "saddle_above_the_lowest_form_eV": 1.23}], "neighbours_of_the_ion_that_moves_farthest": {"at_the_limiting_saddle": "8 O at 2.55 to 2.97 Å and 3 C at 2.94 to 3.22 Å", "nearest_other_atom_there": "C at 3.45 Å", "nearest_O_there_had_they_not_moved": "1.62 to 3.59 Å", "nearest_O_when_it_is_on_its_lattice_site": "9 at 2.74 to 2.87 Å"}, "by_the_learned_potential_alone": {"barrier_without_size_correction_eV": 0.54, "energies_along_the_limiting_hop_without_size_correction_eV": [0.0, 0.21, 0.32, 0.52, 0.53, 0.54, 0.34, 0.21, 0.0], "limiting_hop_bows_by_Å": 0.5}}, "structure": {"cell": {"a": 6.396, "b": 5.332, "c": 8.948}, "sites": [["Ba", "4c", 0.2458, 0.25, 0.0838], ["C", "4c", 0.0823, 0.25, 0.7441], ["O", "4c", 0.0892, 0.25, 0.6001], ["O", "8d", 0.0825, 0.0406, 0.8163]], "relaxed_in": "r²SCAN", "starting_structure": "a measured one from the Crystallography Open Database"}, "ground_state": {"method": "r²SCAN", "program": "dft", "energy_above_hull_meV_per_atom": 0, "magnetic_order": "none"}, "notes_on_the_results": {"notes": ["As the potential relaxes it in this supercell, without DFT, the interstitial is at (0.15, 0.25, 0.38), with 7 O at 2.41 to 2.82 Å, 5 C at 3.12 to 3.49 Å and 4 Ba at 3.25 to 3.55 Å.", "For the interstitial, DFT's energy is that of a structure which the potential relaxed and DFT didn't, since DFT's forces on it were already small.", "The barrier isn't corrected for the strain between the defect and its periodic copies, which is often worth 0.1 eV. The potential's correction, from a cell of 320 atoms (17.9 Å), wasn't applied, since its energies shift there against each other by up to 0.55 eV, which is more than strain would explain, so the cell's size may matter more than usual. With the larger cell's energies, the potential's own barrier would go from 0.54 to 0.64 eV. No elastic band was run there, and its forms and saddles were only relaxed again, so one of them may have turned into another. By a sum over point charges, the charge's interaction with its copies makes the barrier too high by about 0.4 eV divided by the static permittivity, which wasn't calculated.", "On the potential's interstitial and saddle, r²SCAN found forces of 0.10 eV/Å (rms). Relaxing the saddle in r²SCAN moved atoms by up to 0.07 Å. That took 1 step for the saddle.", "Of 11 candidate hops, the potential has a finished band for 9. The search dropped 1 of the 11 beforehand, for lying over about 5 eV halfway or for sliding to another resting place. With no correction for the cell's size, it has the limiting hop's top at 0.54 eV. The lowest hops that this calculation left to the potential are one in which 2 atoms move together, by 3.30 and 2.59 Å, with its top at 1.11 eV; one of 3.91 Å, at 1.14 eV; one in which 2 atoms move together, by 2.72 and 2.59 Å, at 1.36 eV. Those with no finished band include one of 3.95 Å along ⟨201⟩, whose roughly relaxed middle lies at 1.64 eV.", "By the potential alone, on structures that it relaxed and with its size corrections, joining hops into one network in the bc plane takes 0.02 eV more than its own easiest path.", "Joining hops into one network in all three directions takes 1.04 eV, by a calculation that rests partly on structures which only the potential relaxed.", "In the supercell the potential has 0.54 eV for the saddle that limits its own easiest path, and on the same structures, with no atom moved, a second potential, PET-OMat, has 0.51 eV."]}, "run_times": {"this_property": ["The learned potential PET-MAD, relaxations and nudged elastic bands for an interstitial's hops, then single points of the smaller cell in PET-OMat (81 atoms, at least 9 paths, minima and saddles relaxed again with 321 atoms): 2.3 h on 16 vCPUs (Intel Xeon).", "The learned potential PET-MAD, finite-difference Hessian to precondition DFT's steps, 5 runs (81 atoms): 71 to 97 s each on 4 vCPUs (AMD EPYC), summing to 7.3 min.", "r²SCAN single point, 2 runs (81 atoms, 1 k-point, charged cell): 20 to 22 s each on 4 vCPUs (AMD EPYC).", "r²SCAN single point, 7 runs (81 atoms, 1 k-point, charged cell): 16 to 28 s each on 4 vCPUs (AMD EPYC), summing to 2.4 min.", "Together these used 37 vCPU-hours."]}}